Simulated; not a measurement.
{"material": "amorphous SiO₂/largely crystalline HfO₂ with an oxide layer of Ta, at 3.6×10¹⁴ cations/cm²", "family": "thinner and thicker dipole layers between amorphous silica and largely crystalline hafnia", "design": {"dopant": "Ta", "codopant": null, "share": 50, "cations": 4}, "added_cations_1e14_per_cm2": {"Ta": 3.63}, "method": "Learned potentials made this structure. NEP89 quenched the two films, and PET-MAD relaxed them, and then, with every mass set to 25 u, melted the middle of the stack at 5000 K, held it at 3200 K for 4.5 ps, cooled it to 1400 K in 9 ps and then to 100 K, and relaxed it. r²SCAN at 500 eV (PAW, Γ point, dipole correction) then relaxed it for up to 12 steps, towards 0.12 eV/Å. Atoms tagged 0 stayed where the potentials put them, and those tagged 2 moved as one body. The undoped stacks' and crystalline oxides' values were calculated beforehand in the DFT code, with the same PAW files. A threshold shift is the vacuum step of a blank, which is the same stack with a layer of HfO₂, less this stack's. The blank's layer has as many cations as this one. What HSE06 adds to the blank is taken from a blank with eight. No cell was tested for whether bonds still join the silica to the hafnia.", "check_against_measurements": "At this dose the method failed its check. With La, Al and Y, mean shifts from the blank were 0.165 V off, where predicting no shift gives 0.166, though the three came out in the measured order. From the stack with no layer, which wasn't the check's zero, they were 0.05 V off. The measured values were interpolated or scaled from other doses, and the other elements and quantities are unchecked at this one. Measured with Ta alone, in other stacks: about +0.1 V from a cap of unknown dose (Sato et al., VLSI Symposium 2008).", "limits": "There is no silicon channel, gate metal or fixed charge, and the layer was put at the interface by hand. The potentials have no explicit long-range electrostatics. PET-MAD's energies favour large dipoles more than r²SCAN's do, so it probably exaggerates differences between layers. The slab's free faces can set its gap. The melt's height is fixed by an assumed volume for each oxide, which the added thickness mostly repeats.", "note": "This is one small glass. Its step scatters from glass to glass by 0.6 to 1.2 V, depending on the layer, so only the mean of many is a prediction. A state's shares are as the DFT code divides it among the atoms, and another division would give other shares.", "zero_of_the_shifts": "The blank only adds HfO₂ to HfO₂, which should shift nothing, yet its vacuum step lies 0.21 ± 0.05 V from that of the stack with no layer, for an unknown cause. So the zero of these shifts is unsure by about that much, and those from the blank were mostly more negative than the measured ones.", "threshold_shift_of_all_cells_V": {"mean": -0.264, "standard_error": 0.068, "cells": 128, "mean_from_the_stack_with_no_layer": -0.051}, "r2SCAN": {"vacuum_step_hafnia_less_silica_eV": -1.229, "slab_gap_eV": 3.945, "highest_filled_state_shares": {"Si": 0.0, "O": 0.95, "Hf": 0.05, "Ta": 0.0}, "lowest_empty_state_shares": {"Si": 0.02, "O": 0.34, "Hf": 0.05, "Ta": 0.59}, "threshold_shift_V": -0.302, "largest_force_left_eV_per_angstrom": 0.106, "dopants": {"Ta": {"effective_coordination_number": 5.41, "oxygen_bond_angstrom": 1.963, "share_of_its_oxygens_on_Si": 0.4, "share_of_its_oxygens_on_Hf": 0.55}}, "Si_O_Si_bridges": 44, "oxygens_on_one_Si": 8, "O_O_bonds": 0}, "structure_from_the_learned_potentials": {"cell_angstrom": [10.5, 10.5, 28.0], "elements": "Si O O Si O O O O O O O O O O Si O O O O Si O Si O Si O O O Si O O Si O Si Si O O O O O Si O O Si Si Si Si Si O O O O O O Si Si O O O Si Si Si Si O O O O O O Si Si O O O O Hf O O Hf Hf O O Hf O O O O O Hf Hf O O Hf Hf O O Hf O O O O O Hf O O O Hf Hf Hf O O Hf O O O Hf O O O O O O O O Hf O Hf Hf Hf Hf O O O O O O O O Hf Hf Hf Hf O O O O O O O Ta O Ta O O Ta O O O Ta", "tags": "10011111001101001000000010101101100110010001010000011001001111001111100122122122222111111222112121112121222112121222112211221121211122121222111111111111111111", "positions_angstrom": [[5.486, 5.237, 9.894], [6.033, 1.217, 6.291], [3.886, 8.082, 8.607], [2.966, 3.567, 10.878], [1.057, 9.715, 11.663], [0.336, 6.93, 11.706], [10.131, 0.337, 9.735], [6.679, 4.333, 10.559], [4.447, 2.524, 8.017], [1.002, 2.716, 5.254], [0.17, 1.922, 11.583], [8.145, 2.592, 11.83], [8.086, 0.843, 7.977], [1.693, 7.955, 9.851], [3.244, 1.565, 8.547], [6.092, 9.52, 7.823], [1.816, 4.68, 11.026], [9.304, 9.105, 8.026], [6.905, 5.936, 6.019], [1.547, 9.244, 5.858], [5.449, 5.414, 8.27], [9.769, 4.477, 8.487], [0.288, 3.91, 7.386], [2.596, 6.413, 5.981], [6.508, 0.107, 12.131], [10.462, 9.365, 5.579], [7.836, 9.68, 10.101], [6.982, 0.121, 6.993], [3.176, 3.033, 12.386], [4.149, 4.406, 10.214], [2.14, 1.703, 5.869], [9.903, 4.462, 11.794], [3.351, 8.38, 13.795], [4.805, 9.402, 8.794], [7.857, 9.764, 5.925], [9.36, 3.257, 9.506], [7.694, 5.717, 12.932], [8.753, 5.523, 7.796], [1.642, 5.239, 5.383], [4.099, 2.018, 13.209], [5.622, 3.816, 6.118], [9.032, 7.354, 5.962], [8.516, 5.862, 6.232], [7.782, 9.699, 11.728], [4.952, 2.414, 6.467], [10.435, 0.336, 11.329], [9.152, 8.893, 6.39], [4.192, 6.049, 5.961], [2.104, 0.169, 5.317], [2.278, 7.878, 5.276], [9.487, 4.816, 5.371], [2.76, 2.201, 9.966], [2.541, 7.826, 12.519], [5.515, 5.344, 6.634], [2.284, 7.912, 8.358], [4.951, 9.538, 10.415], [2.138, 6.531, 7.536], [2.01, 1.713, 7.505], [8.83, 10.286, 8.984], [1.389, 8.138, 11.423], [0.408, 5.458, 11.011], [9.523, 3.027, 11.134], [3.814, 0.082, 8.385], [1.738, 9.137, 7.461], [0.003, 5.563, 9.464], [9.176, 10.332, 12.215], [5.62, 6.658, 10.737], [3.951, 0.554, 12.473], [5.044, 10.007, 11.947], [0.465, 4.179, 5.796], [3.65, 2.209, 5.519], [4.822, 8.673, 12.987], [7.31, 10.077, 22.68], [2.062, 3.066, 22.697], [7.086, 8.15, 18.648], [2.062, 10.07, 22.685], [4.505, 6.563, 22.746], [2.177, 8.311, 18.627], [5.934, 3.066, 21.205], [9.749, 3.07, 22.743], [7.309, 3.073, 22.673], [0.689, 10.071, 21.213], [9.751, 6.573, 22.737], [0.915, 6.673, 19.076], [5.859, 8.055, 17.025], [8.592, 6.399, 18.836], [3.162, 3.29, 18.057], [4.39, 2.835, 16.469], [7.334, 4.783, 18.548], [2.062, 6.573, 22.695], [4.506, 3.061, 22.741], [0.691, 3.072, 21.222], [2.223, 4.94, 18.565], [6.013, 3.246, 19.11], [10.075, 4.82, 20.928], [7.811, 1.798, 15.286], [2.098, 8.318, 20.733], [4.516, 1.278, 17.928], [6.337, 2.485, 16.505], [7.568, 3.696, 14.359], [7.346, 8.32, 20.728], [9.916, 6.715, 17.409], [10.073, 8.322, 20.922], [6.069, 6.457, 19.165], [2.101, 4.823, 20.74], [8.604, 8.321, 22.31], [3.354, 1.313, 22.318], [6.651, 1.4, 18.402], [4.179, 4.79, 16.089], [7.348, 4.828, 20.724], [2.535, 1.261, 18.59], [4.505, 10.063, 22.744], [8.915, 7.232, 15.542], [9.751, 10.071, 22.736], [8.601, 1.321, 22.307], [7.345, 1.321, 20.722], [8.82, 8.584, 17.72], [9.627, 2.306, 15.765], [10.074, 1.324, 20.923], [4.818, 1.314, 20.922], [3.035, 9.674, 17.414], [1.559, 1.222, 16.808], [4.823, 4.817, 20.931], [3.354, 8.313, 22.319], [0.988, 8.221, 16.952], [7.724, 5.606, 15.147], [8.601, 4.82, 22.31], [8.548, 9.343, 15.832], [5.936, 10.067, 21.211], [8.447, 2.965, 18.445], [0.811, 4.98, 17.188], [2.581, 9.64, 14.496], [2.098, 1.326, 20.734], [4.822, 8.314, 20.928], [8.895, 4.905, 16.779], [7.311, 6.572, 22.689], [1.272, 10.105, 19.145], [0.692, 6.571, 21.219], [5.94, 6.567, 21.216], [3.357, 4.814, 22.324], [10.097, 3.248, 17.392], [6.292, 10.006, 19.116], [7.658, 0.0, 14.512], [0.916, 2.981, 19.022], [7.45, 8.227, 12.287], [7.87, 0.5, 16.998], [10.34, 9.97, 15.425], [3.388, 6.632, 17.928], [6.15, 6.817, 12.621], [5.292, 5.083, 12.748], [6.795, 3.86, 12.468], [5.657, 2.448, 13.019], [3.763, 2.002, 14.782], [1.6, 9.941, 16.093], [3.616, 7.37, 15.014], [6.474, 5.485, 16.765], [6.081, 6.783, 14.643], [4.785, 6.596, 16.363]]}, "structure_after_r2SCAN": {"cell_angstrom": [10.5, 10.5, 28.0], "elements": "Si O O Si O O O O O O O O O O Si O O O O Si O Si O Si O O O Si O O Si O Si Si O O O O O Si O O Si Si Si Si Si O O O O O O Si Si O O O Si Si Si Si O O O O O O Si Si O O O O Hf O O Hf Hf O O Hf O O O O O Hf Hf O O Hf Hf O O Hf O O O O O Hf O O O Hf Hf Hf O O Hf O O O Hf O O O O O O O O Hf O Hf Hf Hf Hf O O O O O O O O Hf Hf Hf Hf O O O O O O O Ta O Ta O O Ta O O O Ta", "tags": "10011111001101001000000010101101100110010001010000011001001111001111100122122122222111111222112121112121222112121222112211221121211122121222111111111111111111", "positions_angstrom": [[5.54, 5.218, 9.874], [6.033, 1.217, 6.291], [3.886, 8.082, 8.607], [2.996, 3.574, 10.866], [1.144, 9.694, 11.617], [0.374, 6.907, 11.731], [10.19, 0.335, 9.692], [6.781, 4.332, 10.463], [4.447, 2.524, 8.017], [1.002, 2.716, 5.254], [0.267, 1.901, 11.549], [8.221, 2.527, 11.779], [8.086, 0.843, 7.977], [1.687, 7.905, 9.841], [3.244, 1.565, 8.547], [6.092, 9.52, 7.823], [1.87, 4.714, 10.941], [9.304, 9.105, 8.026], [6.905, 5.936, 6.019], [1.547, 9.244, 5.858], [5.449, 5.414, 8.27], [9.769, 4.477, 8.487], [0.288, 3.91, 7.386], [2.596, 6.413, 5.981], [6.561, 0.136, 12.089], [10.462, 9.365, 5.579], [7.876, 9.715, 10.093], [6.982, 0.121, 6.993], [3.159, 3.052, 12.389], [4.236, 4.364, 10.253], [2.14, 1.703, 5.869], [9.989, 4.409, 11.796], [3.457, 8.364, 13.714], [4.805, 9.402, 8.794], [7.857, 9.764, 5.925], [9.412, 3.236, 9.494], [7.809, 5.718, 12.753], [8.753, 5.523, 7.796], [1.642, 5.239, 5.383], [4.142, 2.033, 13.135], [5.622, 3.816, 6.118], [9.032, 7.354, 5.962], [8.516, 5.862, 6.232], [7.85, 9.739, 11.714], [4.952, 2.414, 6.467], [10.53, 0.32, 11.279], [9.152, 8.893, 6.39], [4.192, 6.049, 5.961], [2.104, 0.169, 5.317], [2.278, 7.878, 5.276], [9.487, 4.816, 5.371], [2.778, 2.206, 9.965], [2.617, 7.779, 12.472], [5.515, 5.344, 6.634], [2.284, 7.912, 8.358], [5.0, 9.532, 10.394], [2.138, 6.531, 7.536], [2.01, 1.713, 7.505], [8.861, 10.305, 8.97], [1.433, 8.104, 11.415], [0.44, 5.45, 11.002], [9.603, 2.987, 11.111], [3.814, 0.082, 8.385], [1.738, 9.137, 7.461], [-0.024, 5.573, 9.475], [9.274, 10.324, 12.166], [5.693, 6.66, 10.668], [3.995, 0.576, 12.394], [5.104, 10.03, 11.906], [0.465, 4.179, 5.796], [3.65, 2.209, 5.519], [4.905, 8.684, 12.917], [7.54, 10.069, 22.455], [2.292, 3.058, 22.473], [7.335, 8.134, 18.443], [2.292, 10.062, 22.46], [4.736, 6.555, 22.522], [2.385, 8.324, 18.41], [6.165, 3.058, 20.981], [9.98, 3.062, 22.519], [7.54, 3.065, 22.449], [0.92, 10.063, 20.989], [9.981, 6.565, 22.512], [1.136, 6.669, 18.844], [6.126, 8.08, 16.809], [8.836, 6.376, 18.602], [3.365, 3.266, 17.895], [4.628, 2.84, 16.349], [7.587, 4.754, 18.33], [2.292, 6.565, 22.471], [4.736, 3.053, 22.516], [0.922, 3.064, 20.998], [2.447, 4.946, 18.341], [6.249, 3.241, 18.878], [10.305, 4.812, 20.703], [8.003, 1.775, 15.084], [2.328, 8.31, 20.509], [4.723, 1.272, 17.749], [6.56, 2.474, 16.324], [7.681, 3.696, 14.211], [7.576, 8.312, 20.504], [10.151, 6.693, 17.176], [10.303, 8.314, 20.697], [6.304, 6.439, 18.934], [2.331, 4.815, 20.516], [8.834, 8.313, 22.086], [3.584, 1.305, 22.094], [6.885, 1.373, 18.195], [4.388, 4.81, 16.009], [7.578, 4.82, 20.5], [2.712, 1.256, 18.389], [4.735, 10.055, 22.519], [9.124, 7.226, 15.326], [9.981, 10.063, 22.512], [8.831, 1.313, 22.083], [7.575, 1.313, 20.497], [9.053, 8.572, 17.506], [9.817, 2.316, 15.477], [10.304, 1.316, 20.699], [5.048, 1.306, 20.698], [3.172, 9.775, 17.236], [1.588, 1.275, 16.676], [5.054, 4.809, 20.706], [3.584, 8.305, 22.095], [1.188, 8.241, 16.741], [7.94, 5.6, 14.964], [8.832, 4.812, 22.086], [8.68, 9.301, 15.627], [6.166, 10.059, 20.986], [8.708, 2.949, 18.186], [1.058, 4.96, 16.95], [2.711, 9.651, 14.366], [2.328, 1.318, 20.509], [5.052, 8.306, 20.704], [9.149, 4.886, 16.525], [7.542, 6.564, 22.465], [1.428, 10.097, 18.94], [0.922, 6.563, 20.994], [6.171, 6.559, 20.992], [3.587, 4.806, 22.099], [10.36, 3.201, 17.122], [6.523, 9.986, 18.897], [7.763, -0.029, 14.344], [1.123, 3.0, 18.822], [7.551, 8.256, 12.256], [8.1, 0.496, 16.793], [10.46, 9.964, 15.212], [3.616, 6.681, 17.77], [6.268, 6.83, 12.521], [5.408, 5.09, 12.691], [6.875, 3.85, 12.363], [5.683, 2.474, 12.868], [3.889, 1.988, 14.721], [1.693, 9.991, 15.928], [3.775, 7.364, 14.924], [6.715, 5.481, 16.575], [6.246, 6.784, 14.513], [5.017, 6.608, 16.222]]}, "run_times": ["melt and quench of 2 cells with the learned potential PET-MAD, 64 runs (158 atoms): 1,997 to 5,531 s each on 4 vCPUs (AMD EPYC, Intel Xeon).", "r²SCAN relaxation, 128 runs (158 atoms): 118 to 1,079 s each on 16 vCPUs (AMD EPYC, Intel Xeon).", "HSE06 single point, 4 runs (158 atoms): 459 to 984 s each on 16 vCPUs (AMD EPYC, Intel Xeon)."]}